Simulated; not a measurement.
{"formula": "Ta2W2O11", "space_group": "C2", "property": "spin–orbit splittings at the band edges", "method": {"name": "r²SCAN with spin–orbit coupling", "program": "dft", "known_error": "In our tests on 11 semiconductors with no atom heavier than tellurium, r²SCAN's split-off energies were typically 5% under the measured ones (in Carrier and Wei, arXiv:cond-mat/0403409), while its gaps are usually too narrow, and its spin splittings have had only one test against measurement (Sakano et al., arXiv:1205.3005)."}, "notes": ["The bands, and so the gap, were made self-consistent with spin–orbit coupling, with no atom moved.", "Coordinates of k are in the reciprocal axes of the conventional cell.", "The remaining notes are on the crystal's structure and ground state.", "The gap in r²SCAN is typically 20 to 30% too narrow, by our tests.", "With spin–orbit coupling a gap in r²SCAN is usually too narrow, so it needn't be nearer the real one than the gap without."], "caution": "The crystal's structure or ground state is in some doubt; see the notes after the results.", "values": {"r²SCAN_gap_without_the_coupling_eV": 2.54, "r²SCAN_gap_with_the_coupling_eV": 2.42, "valence_top_at": "near k = (0.99, 0.22, −0.7)", "conduction_bottom_at": "near k = (0.17, 0, 0.17)", "valence_spin_splitting_meV": 10, "conduction_spin_splitting_meV": 77, "conduction_spin_splitting_coefficient_α_eV_Å": 0.49}, "structure": {"cell": {"a": 12.588, "b": 7.232, "c": 13.861, "beta": 114.86}, "sites": [["Ta", "4c", 0.2332, 0, 0.2717], ["Ta", "4c", 0.2492, 0.3315, 0.9613], ["W", "2a", 0, 0.1079, 0], ["W", "2b", 0, 0.5818, 0.5], ["W", "4c", 0.2296, 0.2729, 0.4878], ["O", "4c", 0.0904, 0.3635, 0.4727], ["O", "4c", 0.095, 0.2693, 0.9717], ["O", "4c", 0.0976, 0.7361, 0.4765], ["O", "4c", 0.0937, 0.9031, 0.98], ["O", "4c", 0.1058, 0.0885, 0.1491], ["O", "4c", 0.1054, 0.5605, 0.646], ["O", "4c", 0.1995, 0.8343, 0.3528], ["O", "4c", 0.2021, 0.2155, 0.3522], ["O", "4c", 0.2136, 0.5807, 0.9925], ["O", "4c", 0.2201, 0.3408, 0.8185], ["O", "4c", 0.222, 0.0346, 0.5246]], "relaxed_in": "r²SCAN", "starting_structure": "a calculated one from the Alexandria database"}, "ground_state": {"method": "r²SCAN", "program": "dft", "energy_above_hull_meV_per_atom": 111, "magnetic_order": "none"}, "notes_on_the_results": {"notes": ["Without the coupling, neither edge is a threefold level that lies clear of the other bands, so no split-off energy is given.", "Spins at the valence edge: the band's two branches lie 9.5 meV apart. The edge is a valley away from the k-points at which time reversal makes them meet, so it has no linear coefficient.", "Spins at the conduction edge: the band's two branches lie 77 meV apart. The edge lies 0.147 Å⁻¹ from Γ, where time reversal makes them meet, and 27 meV lower than the band there. Near Γ they part by 2αk, with a linear coefficient α of 0.49 eV Å roughly along [1 0 0], 0.18 along [0 1 0], and 0.07 at right angles to both. The edge's offset is partly in a direction with less splitting, and parts the levels only as 0.100 Å⁻¹ would at the largest α. The spins keep mostly to one axis, roughly along [0 0 1]. Their component along it makes up 92% of their squared length, with each direction of k weighted by its splitting squared. But the spin–orbit field that splits the branches keeps less to one axis than the spins do, since they follow it more fully along some axes than along others. The field's share, which is the largest α² over the sum of α² along α's three principal axes, is 86%, and counts as the overall share. Rashba's pattern makes up 40% of the spins' squared length, with the same weights.", "The remaining notes are on the crystal's structure and ground state.", "Another structure of this formula, one from OQMD in space group R-3m, lies 77 meV per atom below the crystal."]}, "run_times": {"this_property": ["r²SCAN+SOC single point with band energies (30 atoms, 15 k-points, with a search for the band edges over many further k-points): 2.3 min on 16 vCPUs (AMD EPYC)."]}}